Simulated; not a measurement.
{"formula": "K3Sr2PdO6", "space_group": "C2/m", "property": "relaxed structure and formation energy", "method": {"name": "r²SCAN", "program": "dft", "known_error": "On oxides and halides in our tests, it missed measured formation enthalpies by 0.07 eV per atom and volumes by 1% on average. Its competing phases and elements may have used any of our builds. Put on one zero, their energies agreed within 0.13 meV per atom in nine of ten, but about one magnetic run in fifty ended in another state."}, "notes": ["A learned potential took the relaxation's first steps, and DFT finished it. No distortion of lower symmetry was looked for, except any that an order of spins or orbitals brings, so the crystal may be unstable against one.", "The hull is built from a list of measured and predicted phases of these elements, in the same method. Most of those were relaxed by a learned potential and then loosely by DFT, which in a few left the potential's cell as it was.", "In our tests the cohesive energies of 22 transition metals missed by 0.4 eV per atom on average, and a compound carries its elements' errors in proportion.", "The states at the Fermi level are averaged over about 0.1 eV.", "A label such as K1 counts that element's sites, in the structure's order.", "Our list of phases has no other structure of this formula, so none was compared.", "Without a U, r²SCAN can turn an insulating oxide or halide with moments into a metal.", "r²SCAN can give a metal moments that are too large, or that the real one lacks, and can choose the wrong order."], "values": {"formation_energy_eV_per_atom": -1.694, "energy_above_hull_meV_per_atom": 66, "cohesive_energy_eV_per_atom": 3.97, "band_gap_eV": 0.0, "states_at_fermi_level_per_eV_per_atom": 0.63, "unenhanced_sommerfeld_coefficient_mJ_per_K2_per_mol_of_atoms": 1.49, "density_g_per_cm3": 4.25, "volume_Å3_per_atom": 16.1, "magnetic_order": "ferromagnetic", "kind_of_order_is_decided_in_this_method": true, "net_moment_μB_per_formula_unit": 1.0, "dimensions_of_bonding": 3, "is_polar": false, "nearest_neighbours_Å": {"Pd–O": 2.05, "Sr–O": 2.48, "K–O": 2.63}, "neighbours": {"K1": "6 O (4 at 2.65 and 2 at 3.01 Å)", "K2": "6 O (2 at 2.63, 2 at 2.65 and 2 at 3.03 Å)", "Sr": "6 O (2 at 2.48, 2 at 2.49 and 2 at 2.50 Å) [SrO₆ octahedron, angles 71 to 100°]", "Pd": "6 O at 2.05 Å [PdO₆ octahedron]", "O1": "1 Pd at 2.05 Å, 2 Sr at 2.48 Å and 3 K (2 at 2.63 and 1 at 3.01 Å)", "O2": "1 Pd at 2.05 Å, 2 Sr at 2.49 and 2.50 Å and 3 K (2 at 2.65 and 1 at 3.03 Å)"}, "shortest_distances_of_other_pairs_Å": {"K–K": 3.4, "Sr–Pd": 3.49, "Sr–Sr": 3.49, "K–Pd": 3.63, "K–Sr": 3.65}, "lowest_mixture_of_other_formulas": [{"formula": "Sr4PdO6", "space_group": "R-3c", "share_of_atoms": 0.458, "formation_energy_eV_per_atom": -2.442, "structure_is_from": "the Materials Project"}, {"formula": "K2O2", "space_group": "Cmce", "share_of_atoms": 0.333, "formation_energy_eV_per_atom": -1.18, "structure_is_from": "the Materials Project"}, {"formula": "K2PdO2", "space_group": "Immm", "share_of_atoms": 0.208, "formation_energy_eV_per_atom": -1.188, "structure_is_from": "the Materials Project"}], "energy_above_that_mixture_meV_per_atom": 66}, "structure": {"cell": {"a": 6.053, "b": 10.478, "c": 6.422, "beta": 108.47}, "sites": [["K", "2a", 0, 0, 0], ["K", "4g", 0, 0.3376, 0], ["Sr", "4h", 0, 0.1669, 0.5], ["Pd", "2d", 0, 0.5, 0.5], ["O", "4i", 0.2838, 0, 0.6901], ["O", "8j", 0.2035, 0.3607, 0.6922]], "relaxed_in": "r²SCAN", "before_relaxation": {"source": "a calculated one from the Alexandria database", "space_group": "C2/m", "cell": {"a": 6.13, "b": 10.621, "c": 6.509, "beta": 108.4}, "sites": [["K", "2a", 0, 0, 0], ["K", "4g", 0, 0.3393, 0], ["Sr", "4h", 0, 0.1671, 0.5], ["Pd", "2d", 0, 0.5, 0.5], ["O", "4i", 0.2814, 0, 0.6898], ["O", "8j", 0.205, 0.3593, 0.6929]]}}, "notes_on_the_results": {"notes": ["Through its 6 O, Sr shares edges with 3 Sr and 3 Pd. Through its 6 O, Pd shares edges with 6 Sr. That count leaves out K.", "The formation energy is relative to bcc K, fcc Sr (ferromagnetic in r²SCAN, unlike the real metal; the moments lower that metal by about 8 meV per Sr atom), fcc Pd (ferromagnetic in r²SCAN, unlike the real metal; the moments lower that metal by about 10 meV per Pd atom) and O₂ molecules.", "Its Fermi level lies about 0.2 eV below a gap of about 1.9 eV, with 1 hole between them for every 12 atoms."]}, "run_times": {"relaxation_and_ground_state": ["The learned potential PET-MAD, first guess at the structure, which DFT may not use (12 atoms): 18 s on 4 vCPUs (AMD EPYC).", "r²SCAN single point, 2 runs (12 atoms): 19 s (160 k-points, light settings) and 20 s (60 k-points, spin-polarised) on 4 vCPUs (Intel Xeon).", "r²SCAN single point, 14 runs (spin-polarised): from 10 s (12 atoms, 180 k-points, light settings) to 2.1 min (48 atoms, 128 k-points) on 16 vCPUs (Intel Xeon), summing to 7.7 min.", "r²SCAN relaxation, 2 runs (spin-polarised): 29 s (12 atoms, 192 k-points, 5 steps) and 83 s (24 atoms, 100 k-points, 11 steps) on 16 vCPUs (Intel Xeon).", "r²SCAN single point with band energies, 2 runs (12 atoms, 8×8×8 k-mesh, spin-polarised): 37 s (bands at 37 k-points) and 42 s (bands at 366 k-points) on 16 vCPUs (Intel Xeon).", "Together these used 3.0 vCPU-hours."]}}